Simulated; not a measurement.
{"formula": "TaMnB", "space_group": "Pmma", "property": "relaxed structure and formation energy", "method": {"name": "r²SCAN", "program": "dft", "known_error": "On magnetic metals in our tests, it missed measured formation enthalpies by 0.08 eV per atom and volumes by 2% on average. Its competing phases and elements may have used any of our builds. Put on one zero, their energies agreed within 0.13 meV per atom in nine of ten, but about one magnetic run in fifty ended in another state."}, "notes": ["A learned potential took the relaxation's first steps, and DFT finished it. No distortion of lower symmetry was looked for, except any that an order of spins or orbitals brings, so the crystal may be unstable against one.", "The values with spin–orbit coupling rest on a further run, with no atom moved and the spins started along c. All the others leave it out.", "The hull is built from a list of measured and predicted phases of these elements, in the same method. Most of those were relaxed by a learned potential and then loosely by DFT, which in a few left the potential's cell as it was.", "In our tests the cohesive energies of 22 transition metals missed by 0.4 eV per atom on average, and a compound carries its elements' errors in proportion.", "The states at the Fermi level are averaged over about 0.1 eV.", "A label such as Ta1 counts that element's sites, in the structure's order.", "The formation energy is relative to bcc Ta, antiferromagnetic δ-Mn (lower in r²SCAN than its usual form) and α-rhombohedral B.", "r²SCAN can give a metal moments that are too large, or that the real one lacks, and can choose the wrong order."], "caution": "Some of these results are doubtful; see the notes after them.", "structure": {"cell": {"a": 10.504, "b": 3.084, "c": 6.098}, "sites": [["Ta", "2e", 0.25, 0, 0.1447], ["Ta", "4i", 0.0475, 0, 0.7579], ["Mn", "2f", 0.25, 0.5, 0.7949], ["Mn", "4j", 0.1263, 0.5, 0.425], ["B", "2e", 0.25, 0, 0.5487], ["B", "4j", 0.0862, 0.5, 0.0501]], "relaxed_in": "r²SCAN", "before_relaxation": {"source": "a calculated one from the Alexandria database", "space_group": "Pmma", "cell": {"a": 10.57, "b": 3.099, "c": 6.123}, "sites": [["Ta", "2e", 0.25, 0, 0.1426], ["Ta", "4i", 0.0468, 0, 0.757], ["Mn", "2f", 0.25, 0.5, 0.793], ["Mn", "4j", 0.1265, 0.5, 0.4237], ["B", "2e", 0.25, 0, 0.546], ["B", "4j", 0.086, 0.5, 0.0499]]}}, "values": {"formation_energy_eV_per_atom": -0.553, "energy_above_hull_meV_per_atom": 37, "cohesive_energy_eV_per_atom": 6.35, "band_gap_eV": 0.0, "states_at_fermi_level_per_eV_per_atom": 0.3, "unenhanced_sommerfeld_coefficient_mJ_per_K2_per_mol_of_atoms": 0.71, "density_g_per_cm3": 12.44, "volume_Å3_per_atom": 10.97, "magnetic_order": "ferromagnetic", "kind_of_order_is_decided_in_this_method": false, "net_moment_μB_per_formula_unit": 0.29, "formation_energy_with_spin_orbit_eV_per_atom": -0.556, "band_gap_with_spin_orbit_eV": 0.0, "states_at_fermi_level_with_spin_orbit_per_eV_per_atom": 0.31, "dimensions_of_bonding": 3, "is_polar": false, "nearest_neighbours_Å": {"B–B": 1.91, "Mn–B": 2.15, "Ta–B": 2.38}, "neighbours": {"Ta1": "5 B (4 at 2.38 and 1 at 2.46 Å), 6 Mn (2 at 2.63 and 4 at 2.64 Å) and 6 Ta (2 at 3.08 and 4 at 3.18 Å)", "Ta2": "5 B (4 at 2.39 and 1 at 2.48 Å), 6 Mn (4 at 2.64 and 2 at 2.68 Å) and 6 Ta at 3.08 to 3.30 Å", "Mn1": "4 B (2 at 2.15 and 2 at 2.32 Å), 2 Mn at 2.60 Å and 6 Ta (2 at 2.63 and 4 at 2.64 Å) [MnB₄ tetrahedron, angles 92 to 118°]", "Mn2": "3 B (2 at 2.15 and 1 at 2.32 Å), 3 Mn (2 at 2.60 and 1 at 2.81 Å) and 6 Ta (4 at 2.64 and 2 at 2.68 Å)", "B1": "6 Mn at 2.15 Å and 3 Ta (1 at 2.46 and 2 at 2.48 Å) [BMn₆Ta₃ tricapped trigonal prism]", "B2": "1 B at 1.91 Å, 2 Mn at 2.32 Å and 6 Ta (2 at 2.38 and 4 at 2.39 Å)"}, "lowest_mixture_of_other_formulas": [{"formula": "TaB", "space_group": "Cmcm", "share_of_atoms": 0.667, "formation_energy_eV_per_atom": -0.884, "structure_is_from": "the Materials Project"}, {"formula": "Mn", "share_of_atoms": 0.333}], "energy_above_that_mixture_meV_per_atom": 37}, "notes_on_the_results": {"notes": ["Another structure of this formula, one built by analogy with a form of TaFeB, in space group P-62m, lies 18 meV per atom below the crystal. That structure has a formation energy of −0.571 eV per atom and 10.9 Å³ per atom, and is listed with 9 atoms in its primitive cell. On its own mesh of k-points, that structure's gap is zero in r²SCAN.", "The magnetic order is undecided, since the lowest states are too close to rank with confidence."]}, "run_times": {"relaxation_and_ground_state": ["The learned potential PET-OMat, first guess at the structure, which DFT may not use (18 atoms): 10 s on 4 vCPUs (AMD EPYC).", "r²SCAN single point, 2 runs (18 atoms): 21 s (180 k-points, light settings) and 30 s (48 k-points, spin-polarised) on 4 vCPUs (Intel Xeon).", "r²SCAN single point, 30 runs: from 8 s (18 atoms, 216 k-points, spin-polarised, light settings) to 63 s (36 atoms, 90 k-points, spin-polarised, light settings) on 16 vCPUs, summing to 14 min.", "r²SCAN relaxation, 7 runs: from 17 s (18 atoms, 210 k-points, 6 steps) to 61 s (18 atoms, 416 k-points, spin-polarised, 13 steps) on 16 vCPUs, summing to 4.2 min.", "r²SCAN single point, 10 runs (spin-polarised, light settings): from 59 s (36 atoms, 96 k-points) to 6.5 min (36 atoms, 90 k-points) on 16 vCPUs, summing to 40 min.", "r²SCAN single point with band energies (18 atoms, 432 k-points, bands at 225 k-points, spin-polarised): 69 s on 16 vCPUs (Intel Xeon).", "r²SCAN single point with density of states (18 atoms, 150 k-points, 1,200-point k-mesh for the density of states, spin-polarised): 12 s on 16 vCPUs (AMD EPYC).", "r²SCAN+SOC single point with density of states (18 atoms, 150 k-points, 1,200-point k-mesh for the density of states): 2.4 min on 16 vCPUs (Intel Xeon).", "Together these used 17 vCPU-hours."]}}